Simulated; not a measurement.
{"formula": "CsCrNpS4", "space_group": "P-1", "property": "magnetic ground state among collinear orders", "method": {"name": "r²SCAN+rVV10", "program": "dft", "known_error": "On compounds of Ce, Yb and the actinides in our tests, it told rightly whether a magnet has a net moment or is an antiferromagnet in 29 of 41, and gave moments to 30 of 43 that have no magnetic order."}, "notes": ["The moments are spins alone, and a site's is that within a sphere whose radius is about 0.4 of its atom's shortest bond.", "A label such as S1 counts that element's sites, in the structure's order.", "The values with spin–orbit coupling rest on a further run, with no atom moved and the spins started along c. All the others leave it out. A small change in an actinide's spin doesn't show that the coupling matters little.", "A partly filled 5f shell has several states in r²SCAN, and a calculation can end in one that is up to 0.1 eV per atom above the lowest, with another gap and another ranking of the magnetic orders. An order of the 5f electrons can distort a crystal far more here than it really does: in our tests it strained a cubic one by 3.5%.", "The moments on neptunium are the spins alone, without the orbital moment, which opposes the spin and is usually as large or larger. The real moments on neptunium, and their order, may be quite different, or they may vanish.", "r²SCAN puts the filled 5f levels of neptunium too high and the empty ones too low, so the real gap may be much wider than r²SCAN's."], "caution": "Some of these results are doubtful; see the notes after them.", "structure": {"cell": {"a": 6.5, "b": 6.661, "c": 9.401, "alpha": 89.46, "beta": 70.29, "gamma": 84.27}, "sites": [["Cs", "2i", 0.2261, 0.2524, 0.0621], ["Cr", "2i", 0.2823, 0.7548, 0.3299], ["Np", "2i", 0.2753, 0.2832, 0.5437], ["S", "2i", 0.0737, 0.7644, 0.1913], ["S", "2i", 0.0809, 0.7189, 0.5635], ["S", "2i", 0.4704, 0.5089, 0.7118], ["S", "2i", 0.499, 0.0072, 0.6915]], "relaxed_in": "r²SCAN+rVV10", "starting_structure": "a calculated one from the Alexandria database"}, "values": {"magnetic_order": "ferromagnetic", "kind_of_order_is_decided_in_this_method": false, "net_moment_μB_per_formula_unit": 6.0, "magnetisation_T": 0.37, "site_moments_μB": {"Cr": 2.03, "Np": 3.52, "S1": -0.06, "S2": -0.06, "S3": -0.06, "S4": -0.07}, "with_spin_orbit": {"sizes_of_spin_moments_μB": {"Cr": 2.06, "Np": 3.35}, "net_spin_moment_μB_per_formula_unit": 5.87}, "without_it_on_the_same_k_points": {"sizes_of_spin_moments_μB": {"Cr": 2.03, "Np": 3.52}, "net_spin_moment_μB_per_formula_unit": 6.0}, "list_of_orders_from_another_structure_or_filling": [{"order": "spins opposed in none of the Cr–Np pairs at 3.42 Å, none at 3.48 Å, half at 3.82 Å, all of the bridged Np–Np pairs at 6.50 Å and half of the Cr–Cr pairs at 6.71 Å", "energy_meV_per_magnetic_atom": -47}, {"order": "spins opposed in none of the Cr–Np pairs at 3.42 Å, all at 3.48 Å, half at 3.82 Å, all of the bridged Np–Np pairs at 6.50 Å and half of the Cr–Cr pairs at 6.71 Å", "energy_meV_per_magnetic_atom": -23}, {"order": "spins opposed in all of the Cr–Np pairs at 3.42 Å, none at 3.48 Å, half at 3.82 Å, all of the bridged Np–Np pairs at 6.50 Å and half of the Cr–Cr pairs at 6.71 Å", "energy_meV_per_magnetic_atom": -10.4}, {"order": "parallel spins", "energy_meV_per_magnetic_atom": 0}, {"order": "Cr opposed to Np (spins opposed in all of the Cr–Np pairs at 3.42 Å, all at 3.48 Å, all at 3.82 Å, none of the bridged Np–Np pairs at 6.50 Å and none of the Cr–Cr pairs at 6.71 Å)", "energy_meV_per_magnetic_atom": 91}]}, "ground_state": {"method": "r²SCAN+rVV10", "program": "dft", "energy_above_hull_meV_per_atom": 78}, "notes_on_the_results": {"notes": ["By their coarse meshes of k-points, the list's energies can be several meV off.", "The crystal's relaxation began in space group P2_1/m with 14 atoms in the primitive cell, and didn't keep that symmetry.", "The magnetic order is undecided, since an order that lay near or below parallel spins in rougher runs has no final run on this structure. The values are for the lowest that has one.", "This is the lowest state found from 27 collinear starts. The list's distances and energies, per Cr or Np atom, are from rougher runs with fewer k-points, on the structure to which parallel spins first relaxed. With the two compared states relaxed and with the full k-points, the best other state lies 15.9 meV per Cr or Np atom higher. The list leaves out further states, from +0.2 up. In the list, the state at +91 is a metal.", "Parallel spins gain 89 meV per Cr or Np atom by a distortion that changes the crystal's symmetry, to which an opposed order led. Much of that gain may come from another filling of the f orbitals, and not from the atoms' moves.", "Another order, which lay 23 meV per Cr or Np atom below parallel spins in the rougher runs, has no final run on this state's structure. So their lead may be smaller.", "The list is from before parallel spins gained 89 meV per Cr or Np atom, so its differences hold much of that gain, and aren't couplings of the spins."]}}